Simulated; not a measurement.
{"material": "amorphous Sc₀.₉Ca₀.₁O₁.₄₅ on GaN", "family": "amorphous insulators on GaN and silicon carbide", "design": {"channel": "GaN", "host": "Sc", "guest": "Ca", "share": 0.1, "nitrogen": 0}, "what": "one cell of amorphous Sc₀.₉Ca₀.₁O₁.₄₅", "formula": "Ca4Sc40O64", "method": "Quenched from the melt with the learned potential PET-MAD, which also gave the vibrations, and relaxed with its cell in r²SCAN (our DFT code). The gap with vibrations is from one snapshot, so its difference from the gap at rest is noisy. A gap is at Γ. It passes over one filled level for every 20 anions, and up to as many empty ones that are spread over fewer than ten atoms. Our DFT code is version 0.2.0, and VASP is version 6.6.1, in our patched build r10. PET-MAD gives forces in two ways, as the gradient of its energy and by a quicker direct prediction, which needn't agree with it. This cell was quenched with the gradient, and the glasses in the method's own check against measurements with the direct forces. The optical permittivity is from r²SCAN in VASP.", "check_against_measurements": {"summary": "Barriers for holes were compared with 18 photoemission values from three groups, mostly of simple oxides on GaN. A change of insulator within one group's values was 0.63 eV off, against 1.03 eV for predicting no change, but among the metal oxides alone it was hardly better than predicting no change. Barriers for electrons failed the same check (1.6 eV off, no better than no change), and oxynitrides, the interface's own dipole and the other properties are unchecked.", "properties": {"barrier for holes": {"bar": "missed, with an error in a change of 0.63 eV, where 0.5 was allowed and predicting no change gives 1.03", "least_change_taken_as_resolved": "0.65 eV"}}, "failed": {"barrier for electrons": "an error in a change of 1.63 eV, against a bar of 0.50 and 1.60 for predicting no change"}}, "known_limit": "Against 12 measured cases on GaN and SiC, ten of this method's conduction edges were within about 0.8 eV, as often high as low. MgO's was about 3 eV too low, and that of an oxide of Al and Ti 1.5 eV too high. So a change in the barrier for electrons between insulators was no better than predicting none.", "caveats": ["By our own rule, a cell is partly crystallised if its cations' strongest Bragg peak is over half a perfect crystal's. Glassy ones have 0.15 to 0.4 of it, and some lie between.", "The hybrid's gaps of these glasses can miss those of real films by about 2 eV either way. Silica's is 9.9 eV against a measured 8.9 (Afanas'ev and Stesmans, 2000), and MgO's barriers on GaN are 2.3 eV for holes and 0.1 for electrons, against a measured 1.2 and 2.8 (Supardan and colleagues, 2019)."], "quench_ps": 13.8, "partly_crystallised": false, "density_g_cm3": 3.676, "optical_permittivity_zz": 4.158, "gap_ev": {"r2scan": 4.238, "hse06": 5.44, "dielectric_dependent_pbe0": 6.108, "dielectric_dependent_pbe0_with_vibrations": 5.856}, "cations": {"Ca": {"anions_around": 6.75, "median_bond_angstrom": 2.445}, "Sc": {"anions_around": 5.85, "median_bond_angstrom": 2.118}}, "largest_force_left_ev_angstrom": 0.028, "structure_from_learned_potential": {"lattice_angstrom": [[11.081, 0.0, 0.0], [0.0, 11.081, 0.0], [0.0, 0.0, 11.081]], "sites_fractional": [["Sc", 0.1744, 0.4957, 0.7513], ["Ca", 0.682, 0.6071, 0.183], ["Sc", 0.2069, 0.2881, 0.0283], ["O", 0.6842, 0.2821, 0.4279], ["Sc", 0.9729, 0.7215, 0.2979], ["O", 0.2945, 0.5656, 0.1104], ["Sc", 0.7532, 0.9096, 0.2891], ["Sc", 0.0462, 0.0288, 0.2168], ["O", 0.4333, 0.1018, 0.3334], ["O", 0.1331, 0.1273, 0.0653], ["O", 0.3925, 0.8276, 0.2877], ["Sc", 0.7539, 0.7039, 0.5522], ["O", 0.7588, 0.6202, 0.7316], ["O", 0.6417, 0.1505, 0.9584], ["O", 0.8092, 0.2904, 0.6784], ["O", 0.928, 0.2921, 0.4352], ["Sc", 0.1691, 0.4791, 0.2744], ["O", 0.9203, 0.8852, 0.212], ["Ca", 0.2243, 0.1579, 0.7354], ["Sc", 0.4689, 0.6829, 0.3642], ["Ca", 0.2849, 0.9609, 0.4074], ["Sc", 0.9417, 0.788, 0.0364], ["O", 0.1503, 0.1044, 0.3394], ["O", 0.2365, 0.632, 0.8564], ["Sc", 0.675, 0.3447, 0.0138], ["O", 0.1835, 0.9184, 0.1792], ["O", 0.6064, 0.8047, 0.583], ["Sc", 0.2629, 0.9784, 0.0337], ["Sc", 0.6914, 0.9313, 0.6915], ["O", 0.6557, 0.953, 0.1323], ["O", 0.8522, 0.7927, 0.4264], ["O", 0.5567, 0.7005, 0.0458], ["O", 0.4655, 0.4485, 0.9853], ["O", 0.6205, 0.7731, 0.2924], ["O", 0.9252, 0.1656, 0.1886], ["Sc", 0.3624, 0.4393, 0.5555], ["O", 0.8529, 0.8361, 0.6688], ["Sc", 0.7055, 0.4487, 0.677], ["O", 0.1053, 0.8261, 0.408], ["Sc", 0.5044, 0.8474, 0.138], ["Sc", 0.6781, 0.1886, 0.7769], ["O", 0.2846, 0.3296, 0.1908], ["O", 0.9124, 0.994, 0.9955], ["O", 0.1253, 0.3963, 0.8976], ["O", 0.8706, 0.6506, 0.1649], ["Sc", 0.4003, 0.6364, 0.9642], ["Sc", 0.4625, 0.7242, 0.6543], ["O", 0.6367, 0.3616, 0.8304], ["O", 0.9682, 0.6108, 0.9396], ["O", 0.3185, 0.3865, 0.7233], ["O", 0.7786, 0.398, 0.1798], ["Sc", 0.1352, 0.5724, 0.0082], ["Sc", 0.8127, 0.2618, 0.2872], ["O", 0.0281, 0.1584, 0.8404], ["O", 0.0678, 0.4402, 0.1257], ["O", 0.2797, 0.624, 0.3436], ["O", 0.4216, 0.3471, 0.413], ["O", 0.9379, 0.0569, 0.5042], ["O", 0.0424, 0.5728, 0.3896], ["O", 0.0436, 0.829, 0.8713], ["Sc", 0.1905, 0.8381, 0.7525], ["Sc", 0.0306, 0.4353, 0.5178], ["O", 0.6663, 0.0857, 0.6056], ["O", 0.7955, 0.044, 0.7973], ["Sc", 0.9678, 0.3252, 0.7845], ["Sc", 0.6685, 0.6631, 0.8975], ["Sc", 0.4505, 0.3409, 0.8316], ["O", 0.7237, 0.5245, 0.9927], ["O", 0.3056, 0.798, 0.6021], ["O", 0.277, 0.1497, 0.531], ["O", 0.9847, 0.5004, 0.7022], ["O", 0.0785, 0.2917, 0.6385], ["O", 0.0698, 0.7307, 0.6432], ["Sc", 0.5926, 0.4301, 0.4305], ["Sc", 0.5583, 0.1138, 0.2049], ["Sc", 0.2967, 0.2282, 0.3497], ["Sc", 0.0799, 0.1797, 0.4893], ["O", 0.5843, 0.9321, 0.8393], ["O", 0.341, 0.7992, 0.0421], ["O", 0.1605, 0.3516, 0.4051], ["Sc", 0.4366, 0.4227, 0.1613], ["O", 0.7255, 0.5338, 0.5057], ["O", 0.5616, 0.2875, 0.1573], ["O", 0.4342, 0.0225, 0.0768], ["O", 0.338, 0.2202, 0.9259], ["O", 0.1995, 0.5225, 0.574], ["Sc", 0.252, 0.7471, 0.1953], ["Sc", 0.9866, 0.8838, 0.5422], ["Ca", 0.4984, 0.1767, 0.5306], ["Sc", 0.9533, 0.1692, 0.0126], ["O", 0.8654, 0.3205, 0.9528], ["O", 0.5454, 0.3895, 0.6098], ["O", 0.788, 0.7952, 0.9337], ["O", 0.0888, 0.6995, 0.137], ["O", 0.4921, 0.1737, 0.7505], ["O", 0.2958, 0.9739, 0.8474], ["Sc", 0.8934, 0.4876, 0.0662], ["Sc", 0.967, 0.9888, 0.8094], ["O", 0.5265, 0.5306, 0.2825], ["O", 0.0979, 0.9737, 0.6738], ["Sc", 0.8012, 0.1779, 0.5258], ["Sc", 0.9392, 0.6815, 0.7704], ["Sc", 0.184, 0.6852, 0.4973], ["Sc", 0.7268, 0.9738, 0.9635], ["O", 0.502, 0.6497, 0.8094], ["Sc", 0.4623, 0.0628, 0.8913], ["O", 0.7176, 0.0849, 0.3161], ["O", 0.4563, 0.5985, 0.5262]]}, "structure_after_r2scan": {"lattice_angstrom": [[11.151, -0.029, -0.228], [-0.029, 10.898, -0.151], [-0.228, -0.151, 11.092]], "sites_fractional": [["Sc", 0.1781, 0.4947, 0.7438], ["Ca", 0.6799, 0.6115, 0.1824], ["Sc", 0.2105, 0.2826, 0.0233], ["O", 0.6792, 0.2843, 0.4218], ["Sc", 0.9715, 0.718, 0.301], ["O", 0.3011, 0.5604, 0.0989], ["Sc", 0.7543, 0.9085, 0.293], ["Sc", 0.0399, 0.0236, 0.2018], ["O", 0.4329, 0.0996, 0.3397], ["O", 0.1418, 0.1243, 0.0716], ["O", 0.3788, 0.8306, 0.2882], ["Sc", 0.7537, 0.7058, 0.5544], ["O", 0.7611, 0.6256, 0.7352], ["O", 0.6422, 0.1573, 0.9603], ["O", 0.8078, 0.2914, 0.676], ["O", 0.9213, 0.292, 0.4353], ["Sc", 0.1563, 0.4783, 0.2662], ["O", 0.9152, 0.8856, 0.2157], ["Ca", 0.2239, 0.1605, 0.732], ["Sc", 0.4631, 0.6862, 0.3657], ["Ca", 0.286, 0.9588, 0.4298], ["Sc", 0.9541, 0.7967, 0.0402], ["O", 0.1518, 0.0858, 0.3342], ["O", 0.236, 0.6342, 0.8547], ["Sc", 0.6676, 0.3531, 0.016], ["O", 0.1356, 0.8817, 0.1256], ["O", 0.6067, 0.8045, 0.5863], ["Sc", 0.2584, 0.9708, 0.0285], ["Sc", 0.6953, 0.9323, 0.6996], ["O", 0.6543, 0.9601, 0.1375], ["O", 0.8502, 0.7878, 0.4271], ["O", 0.5597, 0.7097, 0.0438], ["O", 0.4832, 0.4467, 0.9928], ["O", 0.6115, 0.7802, 0.2946], ["O", 0.9243, 0.1705, 0.192], ["Sc", 0.3631, 0.4392, 0.5532], ["O", 0.8571, 0.8396, 0.6708], ["Sc", 0.7054, 0.45, 0.6785], ["O", 0.1043, 0.8257, 0.408], ["Sc", 0.5008, 0.8519, 0.1442], ["Sc", 0.6827, 0.1926, 0.7789], ["O", 0.2845, 0.3279, 0.1889], ["O", 0.9234, 0.0057, 0.0048], ["O", 0.1352, 0.3977, 0.8883], ["O", 0.8665, 0.6599, 0.16], ["Sc", 0.4046, 0.6361, 0.963], ["Sc", 0.4644, 0.728, 0.657], ["O", 0.6374, 0.3668, 0.8284], ["O", 0.9752, 0.6167, 0.9426], ["O", 0.3225, 0.3867, 0.7199], ["O", 0.782, 0.4044, 0.1746], ["Sc", 0.1387, 0.5561, 1.0], ["Sc", 0.8085, 0.2675, 0.2855], ["O", 0.0372, 0.1667, 0.8501], ["O", 0.0669, 0.4098, 0.1057], ["O", 0.2779, 0.6184, 0.3415], ["O", 0.4153, 0.3481, 0.4083], ["O", 0.9377, 0.0559, 0.5033], ["O", 0.0371, 0.5691, 0.3925], ["O", 0.0471, 0.8319, 0.8702], ["Sc", 0.1907, 0.8358, 0.7535], ["Sc", 0.0271, 0.4335, 0.5147], ["O", 0.6666, 0.0848, 0.6093], ["O", 0.7997, 0.0491, 0.8078], ["Sc", 0.9687, 0.3255, 0.7796], ["Sc", 0.6706, 0.674, 0.8988], ["Sc", 0.4538, 0.3409, 0.8306], ["O", 0.7262, 0.5333, 0.99], ["O", 0.3058, 0.8013, 0.6021], ["O", 0.2756, 0.1527, 0.5299], ["O", 0.9872, 0.5022, 0.6998], ["O", 0.0784, 0.289, 0.6349], ["O", 0.0707, 0.7291, 0.6398], ["Sc", 0.5867, 0.4312, 0.4299], ["Sc", 0.5565, 0.1165, 0.2174], ["Sc", 0.2902, 0.2228, 0.3423], ["Sc", 0.0765, 0.1785, 0.4785], ["O", 0.5895, 0.9304, 0.8439], ["O", 0.3411, 0.7966, 0.0461], ["O", 0.15, 0.3431, 0.3949], ["Sc", 0.4356, 0.4209, 0.1641], ["O", 0.7228, 0.5336, 0.5086], ["O", 0.5665, 0.2886, 0.1667], ["O", 0.4305, 0.0256, 0.0821], ["O", 0.3446, 0.223, 0.9238], ["O", 0.2002, 0.519, 0.5685], ["Sc", 0.2461, 0.7389, 0.1894], ["Sc", 0.9869, 0.8837, 0.5446], ["Ca", 0.4952, 0.1792, 0.5352], ["Sc", 0.9601, 0.1916, 0.0205], ["O", 0.8656, 0.3277, 0.9434], ["O", 0.5446, 0.3882, 0.6068], ["O", 0.7965, 0.8057, 0.9381], ["O", 0.0917, 0.6453, 0.1667], ["O", 0.4943, 0.1709, 0.7527], ["O", 0.2984, 0.9704, 0.8519], ["Sc", 0.8936, 0.4959, 0.063], ["Sc", 0.9714, 0.9944, 0.8171], ["O", 0.5267, 0.536, 0.2827], ["O", 0.0984, 0.9761, 0.679], ["Sc", 0.7937, 0.1702, 0.5155], ["Sc", 0.9435, 0.683, 0.7706], ["Sc", 0.1837, 0.6831, 0.4946], ["Sc", 0.7342, 0.982, 0.9744], ["O", 0.5018, 0.6463, 0.8082], ["Sc", 0.4667, 0.0648, 0.8979], ["O", 0.7258, 0.0846, 0.3314], ["O", 0.4552, 0.6005, 0.5257]]}, "run_times": ["r²SCAN and HSE06 on the channel's crystal in our DFT code (4 atoms): 11 s on 16 vCPUs (Intel Xeon).", "melt and quench of the insulator on the channel with PET-MAD, 10 runs (292 atoms): 872 to 2,027 s each on 16 vCPUs (AMD EPYC, Intel Xeon).", "r²SCAN relaxation of the stack in our DFT code, 10 runs (382 atoms): 420 to 1,007 s each on 16 vCPUs (Intel Xeon).", "melt, quench and vibrations of the glass with PET-MAD, on its energy's gradient, 6 runs (108 atoms): 3,145 to 6,518 s each on 4 vCPUs (AMD EPYC).", "r²SCAN relaxation of the glass in our DFT code, 6 runs (108 atoms): 77 to 202 s each on 16 vCPUs (AMD EPYC, Intel Xeon).", "levels of the glass in our DFT code, once with HSE06 and twice with dielectric-dependent PBE0, 6 runs (108 atoms): 229 to 616 s each on 16 vCPUs (AMD EPYC)."]}